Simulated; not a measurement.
{"step": "Si3H8* → SiH3SiH2* + SiH3*", "covered_by": "Si*, 14 in the cell, or 14.4 a nm²", "face": "CsCl-type RuSi(110)", "about": "Part of a network of reactions for the thermal atomic layer deposition of RuSi on itself. The slab was cut from the crystal at rev-vdW-DF2's lattice (a = 2.931 Å), and is 6.3 Å thick, with its lowest 50% of atoms held and Ru and Si outermost. In rev-vdW-DF2 it had the lowest surface energy of 8 endings of 5 low-index faces that aren't polar, each in its smallest cell, at chemical potentials midway between those of the film's equilibria with its two neighbouring solids. In rev-vdW-DF2's tests of this slab with Cl, CO and an adatom, a finer k-mesh than the energies' moved an energy of adsorption by up to 0.03 eV (1.5%), a wider cell (where the site was the same) by 0.02 eV (1.1%), and more held layers by 0.04 eV (2.2%), where the percentages are of those energies' mean size. The film is taken to be this form of the crystal, though it may grow in another, or be amorphous.", "method": "Plane-wave PAW DFT in our DFT code. rev-vdW-DF2 made the structures and vibrations, from starts that learned potentials proposed, and r²SCAN+rVV10, optB88-vdW and RPBE are single points on those structures. optB88-vdW is close kin to rev-vdW-DF2, so their agreement shows little. RPBE has no dispersion, so it binds large fragments too weakly, to the slab and to each other. A star marks what is adsorbed. Energies are electronic, with no zero-point energy unless they say so. PET-MAD ran with D3 dispersion. The slab is Ru32Si32, with its lowest 32 atoms held, in a cell of 0.97 nm² by 27.5 Å, with a dipole correction. Its k-mesh is 2×2 shifted for structures and 3×3 for energies, which are extrapolated from a Gaussian smearing of 0.2 eV. Each energy had a search for lower electronic states. rev-vdW-DF2's also tested for a magnet, and the other methods have spin only where it found one. In a bond or a structure the slab's atoms are marked (s) and the layer's (l), and z is from the slab's highest atom under the layer alone. Atoms count as bonded within 1.22 times the sum of their covalent radii plus 0.1 Å, and hollows of different stacking aren't told apart. Wavenumbers are with the slab held still, so by the reduced mass the stretch of a bond to one of its atoms is too low, by up to about half where that atom is much the lighter. The layer is held still too, so the stretch of a heavy atom's bond to one of its light atoms can be several times too low. The layer serves as the surface. Its atoms stay near their places in the lowest arrangement found in which all touch the slab, and none of the slab's moves by over about 1.8 Å. Each energy is taken against that layer alone. Whatever the equation names is added to the whole layer. Whether such a layer would form, or last at a process's temperature, isn't tested here. Each reactant and product is at its lowest found, in a cell of its own with the whole layer. But Si3H8* was sought by landing the free molecule, so a lower form may lie behind a barrier. A path may pass through such a form, and the values still count from the given one.", "the_layer_alone_in_rev-vdW-DF2": {"copies_by_their_bonds": {"Si to 1 Ru and 1 Si": 10, "Si to 2 Ru and 1 Si": 4}, "contacts_of_bonding_length_between_copies": {"Si–Si": 22}}, "search": "The learned potential PET-MAD began 18 scans and 40 guesses with the bonds half made, and refined the lowest. DFT tried 2 of its lowest paths, and a lower one may exist. Moves between sites are taken to be faster than the step.", "known_errors": ["Against 15 barriers of small molecules on Ru, Rh, Ir and NiAl, derived from measurements (three are those of functionals that match molecular beams, one of them RPBE), the mean absolute error was 0.41 eV (46% of the mean size) in rev-vdW-DF2, 0.50 (55%) in r²SCAN+rVV10, 0.35 (39%) in optB88-vdW and 0.16 (18%) in RPBE. On average rev-vdW-DF2 put the 7 from the gas 0.56 eV (77%) too low, the 5 splittings on the surface 0.29 eV (31%) too low and the 3 recombinations 0.28 eV (22%) too high. In rev-vdW-DF2, 29 differences between them of over 0.2 eV (0.87 on average) were 58% off, and 86% had the right sign. So rev-vdW-DF2 missed our pass mark (0.2 eV and 25%, with differences under 50% off and 85% right in sign). RPBE met it. Trends between faces are barely tested. No measured case had a halogen, a precursor or a large ligand, or was on Mo or a silicide.", "That check is of clean faces. Among spectators only two values were checked, water's binding among O on Ru and CO's barrier to burning among O on Rh (with 0.44 of a layer, against the measured 0.5), and the mean absolute error was 0.18 eV (20% of the mean size) in rev-vdW-DF2, 0.33 (37%) in r²SCAN+rVV10, 0.18 (21%) in optB88-vdW and 0.27 (30%) in RPBE. These are too few for a pass.", "A lower arrangement may exist. A fragment that is no step's reactant has seldom had such a start.", "Of 161 random states and tops on covered faces, a search twice as long from another seed found one lower by over 0.1 eV for 29 (18%), by 1.12 eV at most, and only a higher one for 25. It found one for 1 of the 2 that had none.", "In 14 random cases with no spin in the narrower cells, VASP's r²SCAN+rVV10 gave the saddles' heights over their two ends within 0.008 eV of this program's on average (1.0% of their mean size), and 0.04 eV at worst."], "outcome": "The top is a saddle that was converged on DFT's forces, with a negative curvature along its mode. DFT relaxations from its two sides gave the structures before and after it. Those could stop at 0.05 eV/Å, so either may be a shelf and no true minimum.", "top_above_the_reactants_eV": {"covered": {"rev-vdW-DF2": 1.09, "r²SCAN+rVV10": 1.13, "optB88-vdW": 1.2, "RPBE": 1.33, "range": "0.24 eV, 20% of their mean size (0.11 eV without RPBE)"}, "clean": {"rev-vdW-DF2": 1.17, "r²SCAN+rVV10": 1.36, "optB88-vdW": 1.05, "RPBE": 1.13}}, "top_above_the_free_molecule_eV": {"covered": {"rev-vdW-DF2": 0.55, "r²SCAN+rVV10": 0.61, "optB88-vdW": 0.56, "RPBE": 1.63, "range": "1.08 eV, 129% of their mean size (0.06 eV without RPBE)", "signs": "agree"}, "clean": {"rev-vdW-DF2": -2.69, "r²SCAN+rVV10": -2.87, "optB88-vdW": -2.43, "RPBE": -1.23}}, "top_above_the_products_eV": {"covered": {"rev-vdW-DF2": 1.63, "r²SCAN+rVV10": 1.6, "optB88-vdW": 1.89, "RPBE": 1.97, "range": "0.37 eV, 21% of their mean size (0.29 eV without RPBE)"}, "clean": {"rev-vdW-DF2": 1.19, "r²SCAN+rVV10": 1.32, "optB88-vdW": 1.09, "RPBE": 1.22}}, "reaction_energy_eV": {"covered": {"rev-vdW-DF2": -0.54, "r²SCAN+rVV10": -0.47, "optB88-vdW": -0.68, "RPBE": -0.64, "range": "0.21 eV, 36% of their mean size (0.21 eV without RPBE)", "signs": "agree"}}, "rise_of_the_top_from_the_clean_face_eV": {"rev-vdW-DF2": 3.24, "r²SCAN+rVV10": 3.48, "optB88-vdW": 2.99, "RPBE": 2.85, "range": "0.63 eV, 20% of their mean size (0.49 eV without RPBE)", "signs": "agree"}, "rates": {"about": "By transition-state theory, at kT/h over the highest in free energy of the top and the two sides, with no tunnelling, diffusion or count of equivalent paths. Where two fragments meet, a constant is per site, and is to be multiplied by both coverages. The adsorbate's atoms vibrate harmonically on a rigid slab, with imaginary modes and those under 50 cm⁻¹ raised to that, which understates the entropy of what is loosely bound. They leave out the layer's own vibrations and the entropy of its arrangements.", "°C": [200, 300, 400], "forward": {"rev-vdW-DF2_zero_point_change_to_the_top_eV": -0.02, "rev-vdW-DF2_prefactor_over_the_top_at_300_°C_per_s": "7.3e+11", "log10_rate_constant_per_s": {"rev-vdW-DF2": [0.5, 2.5, 3.9], "r²SCAN+rVV10": [0.1, 2.2, 3.6], "optB88-vdW": [-0.7, 1.5, 3.0], "RPBE": [-2.1, 0.4, 2.1], "range": [2.6, 2.1, 1.8], "range_without_RPBE": [1.2, 1.0, 0.9]}}, "backward": {"rev-vdW-DF2_zero_point_change_to_the_top_eV": -0.01, "rev-vdW-DF2_prefactor_over_the_top_at_300_°C_per_s": "8.5e+11", "log10_rate_constant_per_s": {"rev-vdW-DF2": [-5.3, -2.3, -0.2], "r²SCAN+rVV10": [-5.0, -2.0, 0.1], "optB88-vdW": [-8.0, -4.5, -2.1], "RPBE": [-8.9, -5.3, -2.7], "range": [3.9, 3.3, 2.8], "range_without_RPBE": [3.0, 2.5, 2.2]}}, "from_the_gas": {"about": "Of an ideal gas that is trapped at every collision, and then either leaves or takes this step, on 15 sites a nm².", "collisions_per_site_and_s_at_10_Pa": [8400.0, 7600.0, 7000.0], "log10_chance_per_collision": {"rev-vdW-DF2": [-11.0, -9.8, -9.0], "r²SCAN+rVV10": [-11.6, -10.3, -9.4], "optB88-vdW": [-11.1, -9.9, -9.0], "RPBE": [-22.4, -19.3, -17.0], "range": [11.4, 9.5, 8.0], "range_without_RPBE": [0.6, 0.5, 0.4]}}}, "in_rev-vdW-DF2": {"apart": {"Si3H8*": "no bond to the slab", "SiH3SiH2*": "Si to 1 Si", "SiH3*": "Si to 1 Si"}, "along_the_path": {"before": {"eV_against_the_top_on_the_structures_mesh": -1.13, "parting_Si1–Si5_Å": 2.35, "bonded": "no bond to the slab"}, "top": {"eV_against_the_top_on_the_structures_mesh": 0.0, "parting_Si1–Si5_Å": 2.63, "bonded": "Si to 1 Si (×2)"}, "after": {"eV_against_the_top_on_the_structures_mesh": -0.89, "parting_Si1–Si5_Å": 3.53, "bonded": "Si to 1 Si (×2)"}}, "at_the_top": {"bonds_to_the_slab_Å": {"Si1–Si(l)": [2.61], "Si5–Si(l)": [2.75]}, "own_bonds_Å": {"Si1–H2": 1.49, "Si1–H3": 1.5, "Si1–H4": 1.5, "Si1–Si5": 2.63, "Si5–H6": 1.5, "Si5–H7": 1.52, "Si5–Si8": 2.35, "Si8–H9": 1.5, "Si8–H10": 1.5, "Si8–H11": 1.5}, "bader_charge_e": 0.0, "bader_charges_e": {"Si1": 1.92, "Si5": 1.22, "Si8": 1.99}, "work_function_eV": {"the_layer_alone": 4.31, "with_it": 4.33}, "wavenumbers_cm-1": "164i 42 57 59 97 102 131 154 233 244 411 415 467 472 497 510 580 656 822 835 875 899 908 925 936 2003 2068 2081 2093 2130 2139 2142 2146", "structure_Å": "Si1 0.00 0.00 4.94; H2 -1.21 0.67 5.50; H3 0.77 -0.69 6.03; H4 0.93 1.05 4.40; Si5 -0.98 -2.44 4.82; H6 -2.16 -3.17 4.24; H7 -1.57 -1.78 6.05; Si8 0.76 -3.84 5.56; H9 2.08 -3.29 5.14; H10 0.72 -3.89 7.05; H11 0.63 -5.23 5.02; Si(l) -0.56 -0.93 2.56"}}, "notes": ["Si3H8* is bound differently on the clean face (Si to 2 Ru (×3); H to 1 Ru (×2)), so the two faces' values are of unlike states.", "Si3H8* is taken as it lands from the gas, with no full bond from its Si to the slab. A form with one may be much lower, and may be the one in which it lands on another face.", "In RPBE the reactant lies above the free molecule at this structure, so barriers and rates from that state mean little there."], "doubts": ["Some of these results are doubtful; see the notes after them."], "notes_on_the_results": {"doubts": ["On PET-MAD 82 of 112 starts of Si3H8* on the clean face broke up, so it may split as it lands. Its state is only the lowest that stayed whole.", "SiH3SiH2* moves an atom of the slab or the layer by 0.82 Å, so it doesn't simply lie on the face as that was cut.", "SiH3SiH2* on the clean face is 0.63 eV higher in rev-vdW-DF2 in the lowest pose found with no bond past the usual limit.", "In rev-vdW-DF2 1 of 6 starts of SiH3SiH2* on the clean face didn't stay as they were. The lowest of those became SiH2SiH2* + H*, 0.37 eV above the given state, which may be short-lived.", "SiH3* moves distant atoms of the slab or the layer by up to 1.03 Å, so its energy may include a change of the face itself."]}, "run_times": ["a search for a fragment's layers with the learned potential PET-MAD (84 atoms): 1,604 s on 16 vCPUs (AMD EPYC).", "anneals by molecular dynamics, and relaxations with a learned potential, and not DFT (78 atoms): 102 s on one shared H100.", "relaxations with a learned potential, and not DFT (78 atoms): 2 s on one shared H100.", "rev-vdW-DF2 relaxation of a slab in our DFT code, 5 runs (78 atoms): 53 to 91 s each on 16 vCPUs (AMD EPYC).", "rev-vdW-DF2 single point on a slab in our DFT code, with a search for lower electronic states, 4 runs (78 to 89 atoms): 35 to 289 s each on 16 vCPUs (AMD EPYC, Intel Xeon).", "a search for a fragment's poses with the learned potential PET-MAD (89 atoms): 499 s on 16 vCPUs (AMD EPYC).", "a search for a step's saddles with the learned potential PET-MAD (89 atoms): 2,987 s on 16 vCPUs (Intel Xeon).", "rev-vdW-DF2 search for a saddle and its ends in our DFT code, with the learned potential PET-MAD choosing the steps (89 atoms): 2,411 s on 16 vCPUs (Intel Xeon).", "r²SCAN+rVV10 single point on a slab in our DFT code, with a search for lower electronic states, 2 runs (78 to 89 atoms): 134 to 198 s each on 16 vCPUs (Intel Xeon).", "optB88-vdW single point on a slab in our DFT code, with a search for lower electronic states, 2 runs (78 to 89 atoms): 29 to 30 s each on 16 vCPUs (AMD EPYC).", "RPBE single point on a slab in our DFT code, with a search for lower electronic states, 2 runs (78 to 89 atoms): 29 to 143 s each on 16 vCPUs (AMD EPYC, Intel Xeon).", "rev-vdW-DF2 force constants of an adsorbate by finite differences in our DFT code, 2 runs (89 atoms): 462 to 1,333 s each on 16 vCPUs (Intel Xeon)."]}